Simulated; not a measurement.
{"formula": "Ni2RuRh2", "space_group": "P-3m1", "property": "orbital make-up of the electronic states", "method": {"name": "r²SCAN, with Löwdin's projections of the states", "program": "our DFT code", "known_error": "In our tests on 61 crystals, our DFT code and VASP agreed within 0.05 eV on a centre and 1 point on a share nine times in ten, but another choice of orbitals often changes a share by 10 to 60% of itself, and typically moves a centre by 0.1 eV, or by 0.3 for an early metal's d and 0.7 for a metal's p."}, "notes": ["Our DFT code projects the states on free atoms' orbitals, made orthogonal by Löwdin's method, and our own script averages over energy, so counts and shares are approximate.", "A shell's centre is the mean energy of the middle 80% of its filled states, over all its element's atoms, and its marks are the means around their 10% and 90% points. Its count includes its share of the bonds, so a formally empty shell has one too.", "Energies are from the Fermi level, and states are counted down to −12 eV. A shell may have gaps between its marks, so its centre is a mean and needn't be a level. Weight in a distant band can pull a mark far out, and the centre too.", "Densities of states are of both spins, and are converged to about 5%, except beside narrow peaks and in dips. Those at the Fermi level are averaged over about 0.1 eV, so beside a steep edge they take in its tail.", "The rest of the states lies in shells that aren't named, such as most elements' outer s, or in no orbital, as between the atoms. Most metals' empty p shells aren't projected on, so their neighbours' counts and shares take in part of that weight.", "The remaining notes are on the crystal's structure and ground state.", "r²SCAN can give a metal moments that are too large, or that the real one lacks, and can choose the wrong order."], "values": {"filled_shells": {"Ni 3d": {"electrons_per_atom": 8.8, "centre_eV": -2.13, "lower_mark_eV": -4.0, "upper_mark_eV": -0.6}, "Ru 4d": {"electrons_per_atom": 7.1, "centre_eV": -3.31, "lower_mark_eV": -5.9, "upper_mark_eV": -0.6}, "Rh 4d": {"electrons_per_atom": 8.2, "centre_eV": -3.27, "lower_mark_eV": -5.7, "upper_mark_eV": -0.8}}, "states_at_the_fermi_level_per_eV_per_atom": 1.35, "mean_states_per_eV_per_atom_in_ranges_from_the_fermi_level": {"−1.5 to 0 eV": 1.56, "−0.3 to 0 eV": 1.31, "0 to 0.3 eV": 1.27, "0 to 1.5 eV": 0.97}, "shares_at_the_fermi_level_percent": {"Ni 3d": 47, "Rh 4d": 31, "Ru 4d": 17, "the rest": 6}, "states_at_the_fermi_level_per_eV_per_atom_of_its_element": {"Ni 3d": 1.58, "Ru 4d": 1.13, "Rh 4d": 1.05}}, "structure": {"cell": {"a": 2.638, "c": 10.491}, "sites": [["Ni", "2d", "1/3", "2/3", 0.4082], ["Ru", "1a", 0, 0, 0], ["Rh", "2d", "1/3", "2/3", 0.7927]], "relaxed_in": "r²SCAN", "starting_structure": "a calculated one from the Alexandria database"}, "ground_state": {"method": "r²SCAN", "program": "our DFT code", "energy_above_hull_meV_per_atom": 98, "magnetic_order": "antiferromagnetic"}, "notes_on_the_results": {"notes": ["Within 1.5 eV of the Fermi level the density of states, per eV and atom and averaged over about 0.1 eV, is highest (2.28) at −1.30 eV. Within 1.5 eV of the Fermi level it is lowest (0.33) at the upper end of that range."]}, "run_times": {"this_property": ["Our DFT code, r²SCAN single point with density of states (10 atoms, 675 k-points, 3,364-point k-mesh for the density of states, spin-polarised): 49 s on 16 vCPUs (Intel Xeon)."]}}